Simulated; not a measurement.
{"material": "amorphous Ga₀.₆Sr₀.₄O₁.₃ on GaN", "family": "amorphous insulators on GaN and silicon carbide", "design": {"channel": "GaN", "host": "Ga", "guest": "Sr", "share": 0.4, "nitrogen": 0}, "what": "one periodic stack of amorphous Ga₀.₆Sr₀.₄O₁.₃ and GaN(0001), with two interfaces", "formula": "Ga150Sr20H18N120O74", "method": "Quenched from the melt with the learned potential PET-MAD, and partly relaxed in r²SCAN with the channel's inner planes held. The barriers use this stack's line-up, HSE06 edges for the channel, and dielectric-dependent PBE0 edges for the vibrating glass. The channel is two mirrored halves, whose backs are capped with hydrogen and face each other across a gap.", "check_against_measurements": {"summary": "Barriers for holes were compared with 18 photoemission values from three groups, mostly of simple oxides on GaN. A change of insulator within one group's values was 0.63 eV off, against 1.03 eV for predicting no change, but among the metal oxides alone it was hardly better than predicting no change. Barriers for electrons failed the same check (1.6 eV off, no better than no change), and oxynitrides, the interface's own dipole and the other properties are unchecked.", "properties": {"barrier for holes": {"bar": "missed, with an error in a change of 0.63 eV, where 0.5 was allowed and predicting no change gives 1.03", "least_change_taken_as_resolved": "0.65 eV"}}, "failed": {"barrier for electrons": "an error in a change of 1.63 eV, against a bar of 0.50 and 1.60 for predicting no change"}}, "known_limit": "Against 12 measured cases on GaN and SiC, ten of this method's conduction edges were within about 0.8 eV, as often high as low. MgO's was about 3 eV too low, and that of an oxide of Al and Ti 1.5 eV too high. So a change in the barrier for electrons between insulators was no better than predicting none.", "caveats": ["By our own rule, a cell is partly crystallised if its cations' strongest Bragg peak is over half a perfect crystal's. Glassy ones have 0.15 to 0.4 of it, and some lie between.", "The hybrid's gaps of these glasses can miss those of real films by about 2 eV either way. Silica's is 9.9 eV against a measured 8.9 (Afanas'ev and Stesmans, 2000), and MgO's barriers on GaN are 2.3 eV for holes and 0.1 for electrons, against a measured 1.2 and 2.8 (Supardan and colleagues, 2019)."], "against_photoemission": "This very pair wasn't compared. In the check's Ga₂O₃ on GaN, the insulator's conduction edge over the channel's valence edge is 0.38 eV below one group's measured value, and the barrier for holes is within 0.1 eV of one group's measured value. This design may miss by another amount.", "quench_ps": 13.8, "partly_crystallised": false, "strongest_bragg_peak_of_the_cations": 0.195, "barriers_ev": {"electrons": 1.009, "holes": 0.848}, "r2scan_gap_at_one_k_point_ev": 2.094, "largest_force_left_ev_angstrom": 0.094, "structure_from_learned_potential": {"lattice_angstrom": [[9.567, 5.524, 0.0], [-9.567, 5.524, 0.0], [0.0, 0.0, 48.784]], "sites_fractional": [["Ga", 0.9981, 0.4974, 0.5754], ["Ga", 0.1626, 0.8261, 0.577], ["Ga", 0.0043, 0.0045, 0.5749], ["Ga", 0.1633, 0.3318, 0.5744], ["Ga", 0.3392, 0.6733, 0.5742], ["Ga", 0.332, 0.1682, 0.5765], ["Ga", 0.4958, 0.5049, 0.5779], ["Ga", 0.6758, 0.8388, 0.5743], ["Ga", 0.4998, 0.9979, 0.567], ["Ga", 0.6619, 0.3327, 0.574], ["Ga", 0.8289, 0.6605, 0.5747], ["Ga", 0.8331, 0.1703, 0.5761], ["N", 0.1677, 0.6649, 0.5621], ["N", 0.3306, 0.9973, 0.563], ["N", 0.1687, 0.1668, 0.5613], ["N", 0.3316, 0.5024, 0.5623], ["N", 0.5082, 0.8358, 0.5601], ["N", 0.4955, 0.3377, 0.5631], ["N", 0.6631, 0.6659, 0.5625], ["N", 0.8382, 0.005, 0.5619], ["N", 0.6655, 0.1668, 0.5611], ["N", 0.8313, 0.4968, 0.5608], ["N", 0.9988, 0.8327, 0.5632], ["N", 0.9976, 0.3317, 0.5615], ["Ga", 0.1662, 0.666, 0.5222], ["Ga", 0.3303, 0.9997, 0.5217], ["Ga", 0.1667, 0.1667, 0.5218], ["Ga", 0.3334, 0.5, 0.5222], ["Ga", 0.5011, 0.8318, 0.5203], ["Ga", 0.4989, 0.3346, 0.5226], ["Ga", 0.6656, 0.6655, 0.5223], ["Ga", 0.8343, 0.001, 0.522], ["Ga", 0.6691, 0.1688, 0.5209], ["Ga", 0.8336, 0.4998, 0.5216], ["Ga", 0.9995, 0.8331, 0.5226], ["Ga", 0.9998, 0.3334, 0.5219], ["N", 0.0, 0.5, 0.5088], ["N", 0.1667, 0.8333, 0.5088], ["N", 0.0, 0.0, 0.5088], ["N", 0.1667, 0.3333, 0.5088], ["N", 0.3333, 0.6667, 0.5088], ["N", 0.3333, 0.1667, 0.5088], ["N", 0.5, 0.5, 0.5088], ["N", 0.6667, 0.8333, 0.5088], ["N", 0.5, 0.0, 0.5088], ["N", 0.6667, 0.3333, 0.5088], ["N", 0.8333, 0.6667, 0.5088], ["N", 0.8333, 0.1667, 0.5088], ["Ga", 0.0, 0.5, 0.4687], ["Ga", 0.1667, 0.8333, 0.4687], ["Ga", 0.0, 0.0, 0.4687], ["Ga", 0.1667, 0.3333, 0.4687], ["Ga", 0.3333, 0.6667, 0.4687], ["Ga", 0.3333, 0.1667, 0.4687], ["Ga", 0.5, 0.5, 0.4687], ["Ga", 0.6667, 0.8333, 0.4687], ["Ga", 0.5, 0.0, 0.4687], ["Ga", 0.6667, 0.3333, 0.4687], ["Ga", 0.8333, 0.6667, 0.4687], ["Ga", 0.8333, 0.1667, 0.4687], ["N", 0.1667, 0.6667, 0.4555], ["N", 0.3333, 1.0, 0.4555], ["N", 0.1667, 0.1667, 0.4555], ["N", 0.3333, 0.5, 0.4555], ["N", 0.5, 0.8333, 0.4555], ["N", 0.5, 0.3333, 0.4555], ["N", 0.6667, 0.6667, 0.4555], ["N", 0.8333, 1.0, 0.4555], ["N", 0.6667, 0.1667, 0.4555], ["N", 0.8333, 0.5, 0.4555], ["N", 0.0, 0.8333, 0.4555], ["N", 1.0, 0.3333, 0.4555], ["Ga", 0.1667, 0.6667, 0.4154], ["Ga", 0.3333, 1.0, 0.4154], ["Ga", 0.1667, 0.1667, 0.4154], ["Ga", 0.3333, 0.5, 0.4154], ["Ga", 0.5, 0.8333, 0.4154], ["Ga", 0.5, 0.3333, 0.4154], ["Ga", 0.6667, 0.6667, 0.4154], ["Ga", 0.8333, 1.0, 0.4154], ["Ga", 0.6667, 0.1667, 0.4154], ["Ga", 0.8333, 0.5, 0.4154], ["Ga", 0.0, 0.8333, 0.4154], ["Ga", 1.0, 0.3333, 0.4154], ["N", 0.0, 0.5, 0.4023], ["N", 0.1667, 0.8333, 0.4023], ["N", 0.0, 0.0, 0.4023], ["N", 0.1667, 0.3333, 0.4023], ["N", 0.3333, 0.6667, 0.4023], ["N", 0.3333, 0.1667, 0.4023], ["N", 0.5, 0.5, 0.4023], ["N", 0.6667, 0.8333, 0.4023], ["N", 0.5, 0.0, 0.4023], ["N", 0.6667, 0.3333, 0.4023], ["N", 0.8333, 0.6667, 0.4023], ["N", 0.8333, 0.1667, 0.4023], ["Ga", 0.0, 0.5, 0.3622], ["Ga", 0.1667, 0.8333, 0.3622], ["Ga", 0.0, 0.0, 0.3622], ["Ga", 0.1667, 0.3333, 0.3622], ["Ga", 0.3333, 0.6667, 0.3622], ["Ga", 0.3333, 0.1667, 0.3622], ["Ga", 0.5, 0.5, 0.3622], ["Ga", 0.6667, 0.8333, 0.3622], ["Ga", 0.5, 0.0, 0.3622], ["Ga", 0.6667, 0.3333, 0.3622], ["Ga", 0.8333, 0.6667, 0.3622], ["Ga", 0.8333, 0.1667, 0.3622], ["N", 0.1667, 0.6667, 0.3491], ["N", 0.3333, 1.0, 0.3491], ["N", 0.1667, 0.1667, 0.3491], ["N", 0.3333, 0.5, 0.3491], ["N", 0.5, 0.8333, 0.3491], ["N", 0.5, 0.3333, 0.3491], ["N", 0.6667, 0.6667, 0.3491], ["N", 0.8333, 1.0, 0.3491], ["N", 0.6667, 0.1667, 0.3491], ["N", 0.8333, 0.5, 0.3491], ["N", 0.0, 0.8333, 0.3491], ["N", 1.0, 0.3333, 0.3491], ["H", 0.3333, 1.0, 0.3282], ["H", 0.1667, 0.1667, 0.3282], ["H", 0.3333, 0.5, 0.3282], ["H", 0.5, 0.8333, 0.3282], ["H", 0.6667, 0.6667, 0.3282], ["H", 0.6667, 0.1667, 0.3282], ["H", 0.8333, 0.5, 0.3282], ["H", 0.0, 0.8333, 0.3282], ["H", 1.0, 0.3333, 0.3282], ["Ga", 0.9971, 0.494, 0.0029], ["Ga", 0.165, 0.8296, 0.9977], ["Ga", 0.996, 0.9971, 0.9981], ["Ga", 0.1666, 0.3309, 0.0016], ["Ga", 0.3317, 0.6627, 0.9987], ["Ga", 0.3263, 0.1618, 0.9994], ["Ga", 0.4975, 0.4935, 0.9997], ["Ga", 0.665, 0.8298, 0.004], ["Ga", 0.4971, 0.9936, 0.0], ["Ga", 0.6638, 0.3297, 0.997], ["Ga", 0.8304, 0.6632, 0.0003], ["Ga", 0.8284, 0.1634, 0.002], ["N", 0.1662, 0.6644, 0.0125], ["N", 0.3285, 0.995, 0.0124], ["N", 0.1619, 0.1611, 0.0129], ["N", 0.3335, 0.4985, 0.0133], ["N", 0.4959, 0.8287, 0.0139], ["N", 0.4969, 0.3275, 0.0122], ["N", 0.6637, 0.6604, 0.0138], ["N", 0.8327, 0.9986, 0.0138], ["N", 0.6625, 0.1646, 0.0129], ["N", 0.8279, 0.4933, 0.0131], ["N", 0.9995, 0.8324, 0.0121], ["N", 0.9972, 0.3281, 0.0143], ["Ga", 0.1676, 0.6675, 0.0529], ["Ga", 0.3322, 0.999, 0.0526], ["Ga", 0.1662, 0.1653, 0.053], ["Ga", 0.3341, 0.5006, 0.0531], ["Ga", 0.4987, 0.8328, 0.0536], ["Ga", 0.5, 0.3324, 0.0525], ["Ga", 0.6663, 0.6649, 0.0536], ["Ga", 0.8346, 0.0004, 0.0537], ["Ga", 0.6657, 0.167, 0.0529], ["Ga", 0.8314, 0.4983, 0.0531], ["Ga", 0.0006, 0.8336, 0.0524], ["Ga", 0.0, 0.3327, 0.054], ["N", 0.0, 0.5, 0.0664], ["N", 0.1667, 0.8333, 0.0664], ["N", 0.0, 0.0, 0.0664], ["N", 0.1667, 0.3333, 0.0664], ["N", 0.3333, 0.6667, 0.0664], ["N", 0.3333, 0.1667, 0.0664], ["N", 0.5, 0.5, 0.0664], ["N", 0.6667, 0.8333, 0.0664], ["N", 0.5, 0.0, 0.0664], ["N", 0.6667, 0.3333, 0.0664], ["N", 0.8333, 0.6667, 0.0664], ["N", 0.8333, 0.1667, 0.0664], ["Ga", 0.0, 0.5, 0.1065], ["Ga", 0.1667, 0.8333, 0.1065], ["Ga", 0.0, 0.0, 0.1065], ["Ga", 0.1667, 0.3333, 0.1065], ["Ga", 0.3333, 0.6667, 0.1065], ["Ga", 0.3333, 0.1667, 0.1065], ["Ga", 0.5, 0.5, 0.1065], ["Ga", 0.6667, 0.8333, 0.1065], ["Ga", 0.5, 0.0, 0.1065], ["Ga", 0.6667, 0.3333, 0.1065], ["Ga", 0.8333, 0.6667, 0.1065], ["Ga", 0.8333, 0.1667, 0.1065], ["N", 0.1667, 0.6667, 0.1196], ["N", 0.3333, 1.0, 0.1196], ["N", 0.1667, 0.1667, 0.1196], ["N", 0.3333, 0.5, 0.1196], ["N", 0.5, 0.8333, 0.1196], ["N", 0.5, 0.3333, 0.1196], ["N", 0.6667, 0.6667, 0.1196], ["N", 0.8333, 1.0, 0.1196], ["N", 0.6667, 0.1667, 0.1196], ["N", 0.8333, 0.5, 0.1196], ["N", 0.0, 0.8333, 0.1196], ["N", 1.0, 0.3333, 0.1196], ["Ga", 0.1667, 0.6667, 0.1597], ["Ga", 0.3333, 1.0, 0.1597], ["Ga", 0.1667, 0.1667, 0.1597], ["Ga", 0.3333, 0.5, 0.1597], ["Ga", 0.5, 0.8333, 0.1597], ["Ga", 0.5, 0.3333, 0.1597], ["Ga", 0.6667, 0.6667, 0.1597], ["Ga", 0.8333, 1.0, 0.1597], ["Ga", 0.6667, 0.1667, 0.1597], ["Ga", 0.8333, 0.5, 0.1597], ["Ga", 0.0, 0.8333, 0.1597], ["Ga", 1.0, 0.3333, 0.1597], ["N", 0.0, 0.5, 0.1728], ["N", 0.1667, 0.8333, 0.1728], ["N", 0.0, 0.0, 0.1728], ["N", 0.1667, 0.3333, 0.1728], ["N", 0.3333, 0.6667, 0.1728], ["N", 0.3333, 0.1667, 0.1728], ["N", 0.5, 0.5, 0.1728], ["N", 0.6667, 0.8333, 0.1728], ["N", 0.5, 0.0, 0.1728], ["N", 0.6667, 0.3333, 0.1728], ["N", 0.8333, 0.6667, 0.1728], ["N", 0.8333, 0.1667, 0.1728], ["Ga", 0.0, 0.5, 0.213], ["Ga", 0.1667, 0.8333, 0.213], ["Ga", 0.0, 0.0, 0.213], ["Ga", 0.1667, 0.3333, 0.213], ["Ga", 0.3333, 0.6667, 0.213], ["Ga", 0.3333, 0.1667, 0.213], ["Ga", 0.5, 0.5, 0.213], ["Ga", 0.6667, 0.8333, 0.213], ["Ga", 0.5, 0.0, 0.213], ["Ga", 0.6667, 0.3333, 0.213], ["Ga", 0.8333, 0.6667, 0.213], ["Ga", 0.8333, 0.1667, 0.213], ["N", 0.1667, 0.6667, 0.2261], ["N", 0.3333, 1.0, 0.2261], ["N", 0.1667, 0.1667, 0.2261], ["N", 0.3333, 0.5, 0.2261], ["N", 0.5, 0.8333, 0.2261], ["N", 0.5, 0.3333, 0.2261], ["N", 0.6667, 0.6667, 0.2261], ["N", 0.8333, 1.0, 0.2261], ["N", 0.6667, 0.1667, 0.2261], ["N", 0.8333, 0.5, 0.2261], ["N", 0.0, 0.8333, 0.2261], ["N", 1.0, 0.3333, 0.2261], ["H", 0.3333, 1.0, 0.247], ["H", 0.1667, 0.1667, 0.247], ["H", 0.3333, 0.5, 0.247], ["H", 0.5, 0.8333, 0.247], ["H", 0.6667, 0.6667, 0.247], ["H", 0.6667, 0.1667, 0.247], ["H", 0.8333, 0.5, 0.247], ["H", 0.0, 0.8333, 0.247], ["H", 1.0, 0.3333, 0.247], ["O", 0.7135, 0.3179, 0.8012], ["O", 0.838, 0.647, 0.9634], ["O", 0.1502, 0.309, 0.7535], ["O", 0.3274, 0.9344, 0.7715], ["Sr", 0.1389, 0.9865, 0.9269], ["O", 0.0853, 0.9261, 0.8472], ["Sr", 0.7412, 0.8755, 0.6963], ["Ga", 0.6179, 0.3303, 0.714], ["O", 0.4806, 0.3688, 0.7252], ["O", 0.5348, 0.8545, 0.875], ["O", 0.3006, 0.8109, 0.834], ["O", 0.6986, 0.8518, 0.6129], ["O", 0.03, 0.4925, 0.8113], ["O", 0.2226, 0.0872, 0.7389], ["Ga", 0.8954, 0.3604, 0.7904], ["O", 0.1107, 0.5288, 0.8819], ["Ga", 0.1818, 0.1493, 0.6348], ["Sr", 0.7506, 0.4131, 0.8498], ["O", 0.1476, 0.795, 0.6138], ["O", 0.2743, 0.6022, 0.7432], ["O", 0.926, 0.5833, 0.9161], ["O", 0.8123, 0.1556, 0.6133], ["O", 0.892, 0.0074, 0.744], ["Ga", 0.6581, 0.82, 0.8943], ["Sr", 0.2066, 0.1703, 0.8368], ["O", 0.8663, 0.185, 0.7848], ["O", 0.3834, 0.0928, 0.8531], ["Ga", 0.429, 0.1893, 0.8875], ["Ga", 0.4846, 0.8373, 0.839], ["Sr", 0.8952, 0.8351, 0.7786], ["Sr", 0.3789, 0.8323, 0.9226], ["O", 0.3015, 0.9173, 0.7106], ["O", 0.6531, 0.3177, 0.611], ["Ga", 0.2457, 0.7275, 0.6329], ["O", 0.16, 0.3138, 0.6115], ["O", 0.6404, 0.3084, 0.9585], ["Ga", 0.2907, 0.4452, 0.6352], ["O", 0.8375, 0.1648, 0.963], ["O", 0.1636, 0.0208, 0.6644], ["Ga", 0.3997, 0.2145, 0.7495], ["Sr", 0.1177, 0.1781, 0.7026], ["O", 0.4905, 0.996, 0.9627], ["O", 0.1905, 0.8255, 0.8917], ["O", 0.6027, 0.3422, 0.8901], ["O", 0.3582, 0.6715, 0.9608], ["O", 0.9696, 0.4553, 0.7559], ["O", 0.0433, 0.7523, 0.7504], ["O", 0.0378, 0.0756, 0.7995], ["Ga", 0.2363, 0.9041, 0.8567], ["O", 0.5621, 0.9183, 0.7185], ["O", 0.6718, 0.8302, 0.9659], ["O", 0.3457, 0.8798, 0.6566], ["O", 0.5329, 0.6577, 0.9144], ["Sr", 0.7161, 0.1922, 0.9122], ["O", 0.8041, 0.6273, 0.6113], ["Ga", 0.002, 0.327, 0.9511], ["Sr", 0.3336, 0.6969, 0.6946], ["Sr", 0.2136, 0.5298, 0.8402], ["Sr", 0.6576, 0.9605, 0.7656], ["O", 0.6169, 0.5126, 0.8212], ["O", 0.4646, 0.54, 0.6157], ["Sr", 0.9805, 0.3494, 0.6553], ["Ga", 0.0035, 0.3319, 0.8798], ["O", 0.2457, 0.2998, 0.6591], ["O", 0.1495, 0.803, 0.9589], ["O", 0.8232, 0.2508, 0.8676], ["Ga", 0.0045, 0.15, 0.7691], ["Sr", 0.2955, 0.3777, 0.9253], ["Sr", 0.4763, 0.0902, 0.806], ["O", 0.5018, 0.5047, 0.9615], ["O", 0.5657, 0.1868, 0.6888], ["O", 0.9743, 0.9961, 0.9599], ["O", 0.8003, 0.4811, 0.7147], ["O", 0.8944, 0.059, 0.6642], ["O", 0.9921, 0.4796, 0.9643], ["O", 0.3224, 0.1532, 0.6137], ["O", 0.2722, 0.1955, 0.8963], ["O", 0.0732, 0.7062, 0.6754], ["O", 0.3191, 0.1536, 0.9611], ["Ga", 0.5016, 0.0391, 0.714], ["O", 0.4474, 0.0789, 0.9147], ["Ga", 0.8138, 0.9914, 0.9491], ["Sr", 0.4267, 0.5121, 0.7576], ["O", 0.6039, 0.9738, 0.8156], ["Ga", 0.8441, 0.0256, 0.6288], ["Ga", 0.5199, 0.6739, 0.9516], ["O", 0.0925, 0.2848, 0.8537], ["Ga", 0.6196, 0.6793, 0.814], ["O", 0.0811, 0.3856, 0.7008], ["Ga", 0.6387, 0.4284, 0.7909], ["Ga", 0.8789, 0.5983, 0.6838], ["Ga", 0.2121, 0.9168, 0.7436], ["Ga", 0.8986, 0.7945, 0.855], ["O", 0.4474, 0.3008, 0.7833], ["O", 0.9262, 0.6439, 0.8585], ["O", 0.5362, 0.7446, 0.6663], ["Ga", 0.9885, 0.6368, 0.9506], ["O", 0.2282, 0.5632, 0.6481], ["O", 0.0075, 0.2839, 0.9156], ["Sr", 0.1967, 0.6909, 0.7831], ["O", 0.8174, 0.4492, 0.6603], ["Sr", 0.685, 0.5299, 0.9245], ["Sr", 0.9564, 0.8141, 0.6407], ["Sr", 0.4993, 0.1363, 0.642], ["Ga", 0.1101, 0.4356, 0.7361], ["Ga", 0.5311, 0.724, 0.6307], ["O", 0.6252, 0.7269, 0.7771], ["O", 0.1579, 0.3348, 0.9645], ["Ga", 0.2102, 0.8932, 0.6768], ["O", 0.9726, 0.4786, 0.612], ["O", 0.0067, 0.0235, 0.6137], ["Ga", 0.0388, 0.645, 0.8863], ["O", 0.7951, 0.8166, 0.827], ["O", 0.5492, 0.1774, 0.7419], ["O", 0.7258, 0.9759, 0.917], ["O", 0.81, 0.8025, 0.8864], ["O", 0.767, 0.5664, 0.7689], ["Ga", 0.8969, 0.5676, 0.7464], ["Sr", 0.849, 0.0859, 0.8326], ["Ga", 0.4747, 0.1454, 0.9506], ["O", 0.8259, 0.7262, 0.6822], ["O", 0.393, 0.7478, 0.6096], ["O", 0.4539, 0.6648, 0.8258], ["Ga", 0.8106, 0.4735, 0.6238]]}, "structure_after_r2scan": {"lattice_angstrom": [[9.567, 5.524, 0.0], [-9.567, 5.524, 0.0], [0.0, 0.0, 48.784]], "sites_fractional": [["Ga", 0.0001, 0.5002, 0.5756], ["Ga", 0.1648, 0.8291, 0.577], ["Ga", 0.0057, 0.008, 0.5751], ["Ga", 0.1653, 0.335, 0.5747], ["Ga", 0.3415, 0.6771, 0.5745], ["Ga", 0.3331, 0.171, 0.5763], ["Ga", 0.4975, 0.5081, 0.578], ["Ga", 0.6776, 0.8422, 0.5746], ["Ga", 0.5012, 0.0001, 0.5677], ["Ga", 0.6636, 0.3357, 0.5744], ["Ga", 0.8307, 0.6638, 0.5749], ["Ga", 0.8342, 0.1734, 0.5761], ["N", 0.1698, 0.6678, 0.5622], ["N", 0.3323, 0.0003, 0.5629], ["N", 0.1697, 0.1701, 0.5614], ["N", 0.3333, 0.5055, 0.5625], ["N", 0.5102, 0.8385, 0.5601], ["N", 0.4974, 0.3406, 0.5631], ["N", 0.6649, 0.6692, 0.5627], ["N", 0.8395, 0.0079, 0.5619], ["N", 0.6664, 0.1695, 0.5613], ["N", 0.8332, 0.4999, 0.561], ["N", 0.0008, 0.8361, 0.5634], ["N", 0.9997, 0.3346, 0.5617], ["Ga", 0.1665, 0.6662, 0.5223], ["Ga", 0.3307, 0.9999, 0.5217], ["Ga", 0.1668, 0.1671, 0.5219], ["Ga", 0.3335, 0.5002, 0.5224], ["Ga", 0.5013, 0.8322, 0.5205], ["Ga", 0.4993, 0.335, 0.5227], ["Ga", 0.6658, 0.666, 0.5224], ["Ga", 0.8345, 0.0013, 0.5221], ["Ga", 0.669, 0.169, 0.5211], ["Ga", 0.8338, 0.5002, 0.5218], ["Ga", 0.9999, 0.8336, 0.5227], ["Ga", 0.0002, 0.3338, 0.5221], ["N", 0.0, 0.5, 0.5088], ["N", 0.1667, 0.8333, 0.5088], ["N", 0.0, 0.0, 0.5088], ["N", 0.1667, 0.3333, 0.5088], ["N", 0.3333, 0.6667, 0.5088], ["N", 0.3333, 0.1667, 0.5088], ["N", 0.5, 0.5, 0.5088], ["N", 0.6667, 0.8333, 0.5088], ["N", 0.5, 0.0, 0.5088], ["N", 0.6667, 0.3333, 0.5088], ["N", 0.8333, 0.6667, 0.5088], ["N", 0.8333, 0.1667, 0.5088], ["Ga", 0.0, 0.5, 0.4687], ["Ga", 0.1667, 0.8333, 0.4687], ["Ga", 0.0, 0.0, 0.4687], ["Ga", 0.1667, 0.3333, 0.4687], ["Ga", 0.3333, 0.6667, 0.4687], ["Ga", 0.3333, 0.1667, 0.4687], ["Ga", 0.5, 0.5, 0.4687], ["Ga", 0.6667, 0.8333, 0.4687], ["Ga", 0.5, 0.0, 0.4687], ["Ga", 0.6667, 0.3333, 0.4687], ["Ga", 0.8333, 0.6667, 0.4687], ["Ga", 0.8333, 0.1667, 0.4687], ["N", 0.1667, 0.6667, 0.4555], ["N", 0.3333, 1.0, 0.4555], ["N", 0.1667, 0.1667, 0.4555], ["N", 0.3333, 0.5, 0.4555], ["N", 0.5, 0.8333, 0.4555], ["N", 0.5, 0.3333, 0.4555], ["N", 0.6667, 0.6667, 0.4555], ["N", 0.8333, 1.0, 0.4555], ["N", 0.6667, 0.1667, 0.4555], ["N", 0.8333, 0.5, 0.4555], ["N", 0.0, 0.8333, 0.4555], ["N", 1.0, 0.3333, 0.4555], ["Ga", 0.1667, 0.6667, 0.4154], ["Ga", 0.3333, 1.0, 0.4154], ["Ga", 0.1667, 0.1667, 0.4154], ["Ga", 0.3333, 0.5, 0.4154], ["Ga", 0.5, 0.8333, 0.4154], ["Ga", 0.5, 0.3333, 0.4154], ["Ga", 0.6667, 0.6667, 0.4154], ["Ga", 0.8333, 1.0, 0.4154], ["Ga", 0.6667, 0.1667, 0.4154], ["Ga", 0.8333, 0.5, 0.4154], ["Ga", 0.0, 0.8333, 0.4154], ["Ga", 1.0, 0.3333, 0.4154], ["N", 0.0, 0.5, 0.4023], ["N", 0.1667, 0.8333, 0.4023], ["N", 0.0, 0.0, 0.4023], ["N", 0.1667, 0.3333, 0.4023], ["N", 0.3333, 0.6667, 0.4023], ["N", 0.3333, 0.1667, 0.4023], ["N", 0.5, 0.5, 0.4023], ["N", 0.6667, 0.8333, 0.4023], ["N", 0.5, 0.0, 0.4023], ["N", 0.6667, 0.3333, 0.4023], ["N", 0.8333, 0.6667, 0.4023], ["N", 0.8333, 0.1667, 0.4023], ["Ga", 0.0, 0.5, 0.3622], ["Ga", 0.1667, 0.8333, 0.3622], ["Ga", 0.0, 0.0, 0.3622], ["Ga", 0.1667, 0.3333, 0.3622], ["Ga", 0.3333, 0.6667, 0.3622], ["Ga", 0.3333, 0.1667, 0.3622], ["Ga", 0.5, 0.5, 0.3622], ["Ga", 0.6667, 0.8333, 0.3622], ["Ga", 0.5, 0.0, 0.3622], ["Ga", 0.6667, 0.3333, 0.3622], ["Ga", 0.8333, 0.6667, 0.3622], ["Ga", 0.8333, 0.1667, 0.3622], ["N", 0.1667, 0.6667, 0.3491], ["N", 0.3333, 1.0, 0.3491], ["N", 0.1667, 0.1667, 0.3491], ["N", 0.3333, 0.5, 0.3491], ["N", 0.5, 0.8333, 0.3491], ["N", 0.5, 0.3333, 0.3491], ["N", 0.6667, 0.6667, 0.3491], ["N", 0.8333, 1.0, 0.3491], ["N", 0.6667, 0.1667, 0.3491], ["N", 0.8333, 0.5, 0.3491], ["N", 0.0, 0.8333, 0.3491], ["N", 1.0, 0.3333, 0.3491], ["H", 0.3333, 1.0, 0.3282], ["H", 0.1667, 0.1667, 0.3282], ["H", 0.3333, 0.5, 0.3282], ["H", 0.5, 0.8333, 0.3282], ["H", 0.6667, 0.6667, 0.3282], ["H", 0.6667, 0.1667, 0.3282], ["H", 0.8333, 0.5, 0.3282], ["H", 0.0, 0.8333, 0.3282], ["H", 1.0, 0.3333, 0.3282], ["Ga", 0.9987, 0.4956, 0.0029], ["Ga", 0.1669, 0.831, 0.9978], ["Ga", 0.9988, 0.998, 0.9987], ["Ga", 0.1686, 0.3321, 0.0013], ["Ga", 0.3325, 0.6637, 0.999], ["Ga", 0.3289, 0.1629, 0.9997], ["Ga", 0.4993, 0.4953, 0.9993], ["Ga", 0.6669, 0.8314, 0.0038], ["Ga", 0.499, 0.9948, 1.0], ["Ga", 0.6657, 0.3311, 0.9972], ["Ga", 0.8322, 0.6645, 0.0002], ["Ga", 0.8302, 0.1645, 0.002], ["N", 0.1674, 0.6656, 0.0126], ["N", 0.3306, 0.9957, 0.0126], ["N", 0.1642, 0.1629, 0.013], ["N", 0.3351, 0.4993, 0.0133], ["N", 0.4978, 0.8298, 0.0139], ["N", 0.4989, 0.3298, 0.0122], ["N", 0.6656, 0.6621, 0.0136], ["N", 0.8347, 0.9997, 0.0139], ["N", 0.6645, 0.1656, 0.013], ["N", 0.8299, 0.495, 0.0132], ["N", 0.0014, 0.833, 0.0123], ["N", 0.9993, 0.3295, 0.0142], ["Ga", 0.1677, 0.6677, 0.0529], ["Ga", 0.3324, 0.9991, 0.0526], ["Ga", 0.1664, 0.1657, 0.053], ["Ga", 0.3342, 0.5006, 0.053], ["Ga", 0.4989, 0.833, 0.0535], ["Ga", 0.5002, 0.333, 0.0525], ["Ga", 0.6664, 0.665, 0.0534], ["Ga", 0.8346, 0.0005, 0.0537], ["Ga", 0.6659, 0.1671, 0.0529], ["Ga", 0.8316, 0.4987, 0.0531], ["Ga", 0.0008, 0.8337, 0.0525], ["Ga", 0.0002, 0.3328, 0.0539], ["N", 0.0, 0.5, 0.0664], ["N", 0.1667, 0.8333, 0.0664], ["N", 0.0, 0.0, 0.0664], ["N", 0.1667, 0.3333, 0.0664], ["N", 0.3333, 0.6667, 0.0664], ["N", 0.3333, 0.1667, 0.0664], ["N", 0.5, 0.5, 0.0664], ["N", 0.6667, 0.8333, 0.0664], ["N", 0.5, 0.0, 0.0664], ["N", 0.6667, 0.3333, 0.0664], ["N", 0.8333, 0.6667, 0.0664], ["N", 0.8333, 0.1667, 0.0664], ["Ga", 0.0, 0.5, 0.1065], ["Ga", 0.1667, 0.8333, 0.1065], ["Ga", 0.0, 0.0, 0.1065], ["Ga", 0.1667, 0.3333, 0.1065], ["Ga", 0.3333, 0.6667, 0.1065], ["Ga", 0.3333, 0.1667, 0.1065], ["Ga", 0.5, 0.5, 0.1065], ["Ga", 0.6667, 0.8333, 0.1065], ["Ga", 0.5, 0.0, 0.1065], ["Ga", 0.6667, 0.3333, 0.1065], ["Ga", 0.8333, 0.6667, 0.1065], ["Ga", 0.8333, 0.1667, 0.1065], ["N", 0.1667, 0.6667, 0.1196], ["N", 0.3333, 1.0, 0.1196], ["N", 0.1667, 0.1667, 0.1196], ["N", 0.3333, 0.5, 0.1196], ["N", 0.5, 0.8333, 0.1196], ["N", 0.5, 0.3333, 0.1196], ["N", 0.6667, 0.6667, 0.1196], ["N", 0.8333, 1.0, 0.1196], ["N", 0.6667, 0.1667, 0.1196], ["N", 0.8333, 0.5, 0.1196], ["N", 0.0, 0.8333, 0.1196], ["N", 1.0, 0.3333, 0.1196], ["Ga", 0.1667, 0.6667, 0.1597], ["Ga", 0.3333, 1.0, 0.1597], ["Ga", 0.1667, 0.1667, 0.1597], ["Ga", 0.3333, 0.5, 0.1597], ["Ga", 0.5, 0.8333, 0.1597], ["Ga", 0.5, 0.3333, 0.1597], ["Ga", 0.6667, 0.6667, 0.1597], ["Ga", 0.8333, 1.0, 0.1597], ["Ga", 0.6667, 0.1667, 0.1597], ["Ga", 0.8333, 0.5, 0.1597], ["Ga", 0.0, 0.8333, 0.1597], ["Ga", 1.0, 0.3333, 0.1597], ["N", 0.0, 0.5, 0.1728], ["N", 0.1667, 0.8333, 0.1728], ["N", 0.0, 0.0, 0.1728], ["N", 0.1667, 0.3333, 0.1728], ["N", 0.3333, 0.6667, 0.1728], ["N", 0.3333, 0.1667, 0.1728], ["N", 0.5, 0.5, 0.1728], ["N", 0.6667, 0.8333, 0.1728], ["N", 0.5, 0.0, 0.1728], ["N", 0.6667, 0.3333, 0.1728], ["N", 0.8333, 0.6667, 0.1728], ["N", 0.8333, 0.1667, 0.1728], ["Ga", 0.0, 0.5, 0.213], ["Ga", 0.1667, 0.8333, 0.213], ["Ga", 0.0, 0.0, 0.213], ["Ga", 0.1667, 0.3333, 0.213], ["Ga", 0.3333, 0.6667, 0.213], ["Ga", 0.3333, 0.1667, 0.213], ["Ga", 0.5, 0.5, 0.213], ["Ga", 0.6667, 0.8333, 0.213], ["Ga", 0.5, 0.0, 0.213], ["Ga", 0.6667, 0.3333, 0.213], ["Ga", 0.8333, 0.6667, 0.213], ["Ga", 0.8333, 0.1667, 0.213], ["N", 0.1667, 0.6667, 0.2261], ["N", 0.3333, 1.0, 0.2261], ["N", 0.1667, 0.1667, 0.2261], ["N", 0.3333, 0.5, 0.2261], ["N", 0.5, 0.8333, 0.2261], ["N", 0.5, 0.3333, 0.2261], ["N", 0.6667, 0.6667, 0.2261], ["N", 0.8333, 1.0, 0.2261], ["N", 0.6667, 0.1667, 0.2261], ["N", 0.8333, 0.5, 0.2261], ["N", 0.0, 0.8333, 0.2261], ["N", 1.0, 0.3333, 0.2261], ["H", 0.3333, 1.0, 0.247], ["H", 0.1667, 0.1667, 0.247], ["H", 0.3333, 0.5, 0.247], ["H", 0.5, 0.8333, 0.247], ["H", 0.6667, 0.6667, 0.247], ["H", 0.6667, 0.1667, 0.247], ["H", 0.8333, 0.5, 0.247], ["H", 0.0, 0.8333, 0.247], ["H", 1.0, 0.3333, 0.247], ["O", 0.7272, 0.3365, 0.8015], ["O", 0.8408, 0.6504, 0.9632], ["O", 0.1614, 0.3234, 0.7536], ["O", 0.3369, 0.9517, 0.7724], ["Sr", 0.1492, 0.9986, 0.927], ["O", 0.0895, 0.9407, 0.8517], ["Sr", 0.749, 0.8889, 0.6964], ["Ga", 0.6306, 0.3456, 0.714], ["O", 0.4948, 0.3868, 0.725], ["O", 0.5515, 0.8822, 0.8759], ["O", 0.3088, 0.8241, 0.8354], ["O", 0.7027, 0.8588, 0.6133], ["O", 0.0452, 0.5057, 0.8113], ["O", 0.2354, 0.1061, 0.7396], ["Ga", 0.9078, 0.3769, 0.7904], ["O", 0.1266, 0.5424, 0.8831], ["Ga", 0.1854, 0.1606, 0.6347], ["Sr", 0.7585, 0.4261, 0.8504], ["O", 0.1535, 0.8018, 0.614], ["O", 0.2875, 0.6174, 0.7439], ["O", 0.9318, 0.5901, 0.9156], ["O", 0.815, 0.162, 0.6132], ["O", 0.9036, 0.022, 0.7446], ["Ga", 0.66, 0.8242, 0.8942], ["Sr", 0.2124, 0.1804, 0.8385], ["O", 0.8785, 0.2013, 0.7849], ["O", 0.3898, 0.1047, 0.8538], ["Ga", 0.4369, 0.2013, 0.8881], ["Ga", 0.495, 0.8562, 0.84], ["Sr", 0.906, 0.8511, 0.7792], ["Sr", 0.3771, 0.835, 0.9233], ["O", 0.3121, 0.9343, 0.7109], ["O", 0.6578, 0.3262, 0.6115], ["Ga", 0.2536, 0.7384, 0.6334], ["O", 0.1651, 0.3204, 0.612], ["O", 0.645, 0.3118, 0.9591], ["Ga", 0.2962, 0.455, 0.6354], ["O", 0.8415, 0.1652, 0.9632], ["O", 0.1723, 0.033, 0.6643], ["Ga", 0.4134, 0.2339, 0.7495], ["Sr", 0.1271, 0.1915, 0.7034], ["O", 0.495, 0.9986, 0.9627], ["O", 0.1976, 0.8361, 0.8927], ["O", 0.6115, 0.3513, 0.8902], ["O", 0.3571, 0.6727, 0.9613], ["O", 0.9837, 0.4743, 0.7561], ["O", 0.0555, 0.7707, 0.7507], ["O", 0.0491, 0.0903, 0.8001], ["Ga", 0.2431, 0.9167, 0.8579], ["O", 0.5708, 0.9319, 0.7189], ["O", 0.6739, 0.8357, 0.9657], ["O", 0.3542, 0.8919, 0.6568], ["O", 0.5226, 0.6685, 0.9142], ["Sr", 0.718, 0.1872, 0.9105], ["O", 0.8107, 0.6356, 0.6117], ["Ga", 0.0027, 0.3297, 0.9512], ["Sr", 0.3411, 0.7078, 0.695], ["Sr", 0.2272, 0.5444, 0.8406], ["Sr", 0.6689, 0.9774, 0.7658], ["O", 0.6318, 0.5309, 0.8219], ["O", 0.4692, 0.5466, 0.6158], ["Sr", 0.9871, 0.3594, 0.6561], ["Ga", 0.013, 0.3465, 0.8801], ["O", 0.2537, 0.3105, 0.6594], ["O", 0.152, 0.8055, 0.9591], ["O", 0.8339, 0.2666, 0.8673], ["Ga", 0.0166, 0.165, 0.7695], ["Sr", 0.2949, 0.3963, 0.9237], ["Sr", 0.4875, 0.1097, 0.8065], ["O", 0.5059, 0.5117, 0.9611], ["O", 0.578, 0.2019, 0.6888], ["O", 0.9802, 0.9968, 0.9605], ["O", 0.8118, 0.4977, 0.7152], ["O", 0.8998, 0.0747, 0.6642], ["O", 0.9949, 0.4832, 0.9644], ["O", 0.3235, 0.1603, 0.6135], ["O", 0.2824, 0.2112, 0.897], ["O", 0.0853, 0.7189, 0.676], ["O", 0.3235, 0.152, 0.9618], ["Ga", 0.5123, 0.054, 0.714], ["O", 0.4532, 0.0861, 0.9147], ["Ga", 0.822, 0.994, 0.9492], ["Sr", 0.4449, 0.5336, 0.7578], ["O", 0.6126, 0.9911, 0.8161], ["Ga", 0.8482, 0.0343, 0.629], ["Ga", 0.5203, 0.6794, 0.9517], ["O", 0.1038, 0.2999, 0.8546], ["Ga", 0.6324, 0.6973, 0.8155], ["O", 0.0929, 0.4007, 0.7012], ["Ga", 0.6532, 0.4478, 0.7914], ["Ga", 0.8907, 0.6131, 0.6842], ["Ga", 0.2242, 0.9354, 0.7441], ["Ga", 0.9029, 0.8003, 0.8565], ["O", 0.463, 0.3229, 0.783], ["O", 0.9406, 0.6549, 0.8581], ["O", 0.5418, 0.7479, 0.6668], ["Ga", 0.9909, 0.64, 0.9504], ["O", 0.234, 0.5727, 0.6484], ["O", 0.0102, 0.2922, 0.9156], ["Sr", 0.2092, 0.7073, 0.7833], ["O", 0.827, 0.4635, 0.6608], ["Sr", 0.6919, 0.5435, 0.9231], ["Sr", 0.9667, 0.8235, 0.6403], ["Sr", 0.4989, 0.1511, 0.6428], ["Ga", 0.1226, 0.4514, 0.7366], ["Ga", 0.5361, 0.7308, 0.631], ["O", 0.638, 0.7459, 0.7788], ["O", 0.1597, 0.3371, 0.9641], ["Ga", 0.2196, 0.9065, 0.6773], ["O", 0.9778, 0.4854, 0.6123], ["O", 0.0095, 0.0309, 0.6139], ["Ga", 0.0495, 0.6551, 0.8866], ["O", 0.8075, 0.8346, 0.8288], ["O", 0.5605, 0.1931, 0.742], ["O", 0.7497, 0.9834, 0.9158], ["O", 0.7929, 0.7753, 0.8872], ["O", 0.7805, 0.5851, 0.7693], ["Ga", 0.9101, 0.5863, 0.7466], ["Sr", 0.8598, 0.1032, 0.8325], ["Ga", 0.4812, 0.15, 0.9507], ["O", 0.8421, 0.7446, 0.6827], ["O", 0.3984, 0.755, 0.6098], ["O", 0.4693, 0.6835, 0.8284], ["Ga", 0.8164, 0.4812, 0.6241]]}, "definitions": "The barrier for holes is the channel's valence edge less the insulator's, and that for electrons is the insulator's conduction edge less the channel's. By our own rule, the glass's valence edge passes over one filled level for every 20 anions, which in oxides usually puts it 0.2 to 0.7 eV under the highest, and with nitrogen can put it further. Its conduction edge passes over up to as many empty levels that are spread over fewer than ten atoms.", "run_times": ["r²SCAN and HSE06 on the channel's crystal (4 atoms): 11 s on 16 vCPUs (Intel Xeon).", "melt, quench and vibrations of the glass with PET-MAD, 6 runs (115 atoms): 1,985 to 2,246 s each on 4 vCPUs (AMD EPYC).", "r²SCAN relaxation of the glass in the DFT code, 6 runs (115 atoms): 296 to 980 s each on 16 vCPUs (AMD EPYC, Intel Xeon).", "levels of the glass in the DFT code, once with HSE06 and twice with dielectric-dependent PBE0, 6 runs (115 atoms): 406 to 691 s each on 16 vCPUs (AMD EPYC, Intel Xeon).", "melt and quench of the insulator on the channel with PET-MAD, 10 runs (292 atoms): 521 to 1,755 s each on 16 vCPUs (AMD EPYC, Intel Xeon).", "r²SCAN relaxation of the stack in the DFT code, 10 runs (382 atoms): 406 to 912 s each on 16 vCPUs (Intel Xeon)."]}